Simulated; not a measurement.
{"formula": "Mg3CdTe4", "space_group": "P-43m", "property": "a dopant's or impurity's charge states, levels and formation energy", "of": {"defect": "Sb on Te's site"}, "series": ["Guests on Te's site in Mg3CdTe4 (P-43m)", "Sb on Te's site in different crystals"], "results": {"r²SCAN+rVV10": {"method": {"name": "r²SCAN+rVV10 supercell at one k-point, searched from several starting structures in PBEsol, corrected for its size, and set against HSE06's band edges, with the energies of the states that are stable or nearly so from a larger supercell of 96 atoms", "program": "VASP 6.6.1 for the supercells and the alignment of the band edges, and our DFT code for the host's permittivities, gap in HSE06 and competing phases, with our own scripts for the search, the relaxations and the size correction", "known_error": "As it's run here, 23 levels of single acceptors were 0.20 eV from measured ones on average, or 48% of their mean depth, and mostly too deep. It gave no value for 1 more, which may be the harder ones. The tests of the method as it's run here weren't blind: the calculation, and our rules for which values count, were refined after results on those cases had been seen, though nothing was fitted to them. With earlier builds and no larger supercell, a blind test missed our pass mark on 15 acceptors, whose depths were 0.20 eV from measured ones on average (75% of the mean depth), and mostly too large. Formation energies were checked only for 8 interstitial 3d metals in Si, and were 0.43 eV (16%) from measured ones on average, and mostly too low.", "formation_energies": "They are VASP's, all shifted by under 0.01 eV, which is our DFT code's difference from it on single points at a charge of −1, each with its own elements. That is because VASP's PAW files here are lighter."}, "values": {"host_band_gap_in_HSE06_eV": 2.75, "stable_charges": [3, 2, 1, 0, -1], "transition_levels": [{"charges": "+3/+2", "above_valence_band_eV": 0.01, "below_conduction_band_eV": 2.74}, {"charges": "+2/+1", "above_valence_band_eV": 0.2, "below_conduction_band_eV": 2.55}, {"charges": "+1/0", "above_valence_band_eV": 0.36, "below_conduction_band_eV": 2.39}, {"charges": "0/-1", "above_valence_band_eV": 0.99, "below_conduction_band_eV": 1.76}], "formation_energy_with_fermi_level_at_valence_band_top_eV": {"+5": 1.82, "+4": 1.47, "+3": 0.97, "+2": 0.99, "+1": 1.19, "0": 1.55, "-1": 2.54}, "formation_energy_with_fermi_level_in_mid_gap_eV": 1.16, "growth_for_these_energies": {"favours_the_defect": "most", "chemical_potentials_from_elements_at_0_K_eV": {"Sb": 0.0, "Te": -0.87}, "in_equilibrium_with": ["solid CdSb from the Materials Project", "solid CdTe from the Materials Project"]}, "unpaired_electrons": {"+3": 0, "+2": 1, "+1": null, "0": 1, "-1": 0}, "capture_of_a_carrier": {"charge_before": 0, "captures": "electron", "zero_phonon_line_eV": 1.76, "relaxation_energy_eV": 0.37, "mean_phonon_energy_meV": 24, "huang_rhys_factor": 15.8, "classical_barrier_to_nonradiative_capture_eV": 1.29, "emission_peak_if_radiative_eV": 1.39, "emission_width_at_300_K_eV": 0.34}}, "bader_charges": {"method": "Bader's partition of r²SCAN+rVV10's density in our DFT code, on VASP's structures and spins, in units of e. They are usually much smaller than formal charges.", "by_the_cell's_charge": {"+3": {"guest": -0.29, "atom_that_it_replaces": -1.36, "nearest_neighbours": [{"element": "Mg", "count": 2, "mean_charge": 1.59, "in_the_perfect_crystal": 1.6}, {"element": "Te", "count": 2, "mean_charge": -1.06, "in_the_perfect_crystal": -1.36}]}, "+2": {"guest": -0.67, "atom_that_it_replaces": -1.36, "nearest_neighbours": [{"element": "Mg", "count": 3, "mean_charge": 1.59, "in_the_perfect_crystal": 1.6}, {"element": "Te", "count": 1, "mean_charge": -1.05, "in_the_perfect_crystal": -1.36}]}, "+1": {"guest": -1.17, "atom_that_it_replaces": -1.36, "nearest_neighbours": [{"element": "Mg", "count": 3, "mean_charge": 1.59, "in_the_perfect_crystal": 1.6}, {"element": "Te", "count": 1, "mean_charge": -1.12, "in_the_perfect_crystal": -1.36}]}, "0": {"guest": -1.28, "atom_that_it_replaces": -1.36, "nearest_neighbours": [{"element": "Mg", "count": 3, "mean_charge": 1.58, "in_the_perfect_crystal": 1.6}, {"element": "Cd", "count": 1, "mean_charge": 0.54, "in_the_perfect_crystal": 0.62}]}, "−1": {"guest": -1.69, "atom_that_it_replaces": -1.36, "nearest_neighbours": [{"element": "Mg", "count": 3, "mean_charge": 1.58, "in_the_perfect_crystal": 1.6}, {"element": "Cd", "count": 1, "mean_charge": 0.49, "in_the_perfect_crystal": 0.62}]}}}, "second_code": {"method": "Our DFT code repeated the stable states in r²SCAN+rVV10 as single points on VASP's structures and spins, with its own PAW files and its own energies of the elements. It then searched each for a lower electronic state, with the spin free and the atoms held. The structures, the band edges, any change in a larger supercell and any hydrogen-like estimate are taken from the first calculation, so those aren't checked.", "levels_above_valence_band": {"(+3/+2)": {"VASP_eV": 0.01, "dft_eV": 0.04, "difference_as_percent_of_the_gap": 1.1}, "(+2/+1)": {"VASP_eV": 0.2, "dft_eV": 0.21, "difference_as_percent_of_the_gap": 0.3}, "(+1/0)": {"VASP_eV": 0.36, "dft_eV": 0.38, "difference_as_percent_of_the_gap": 0.8}, "(0/−1)": {"VASP_eV": 0.99, "dft_eV": 1.0, "difference_as_percent_of_the_gap": 0.2}}, "formation_energy_from_the_elements_in_mid_gap": {"VASP_eV": 2.03, "dft_eV": 2.03, "difference_as_percent": 0.1}, "search_by_charge": {"+3": "It found no state more than 0.05 eV lower.", "+2": "It found no state more than 0.05 eV lower.", "+1": "It found no state more than 0.05 eV lower.", "0": "It found no state more than 0.05 eV lower.", "−1": "It found no state more than 0.05 eV lower."}}, "g0w0": {"method": "Our DFT code ran G₀W₀ from r²SCAN, without spin–orbit coupling, on the host's own cell, with a k-mesh of 3×3×3, and on the defect's closed shells, with the supercell's 48 sites and one k-point. A closed shell's quasiparticle gives the level with the atoms held, and our own code corrects that for the cell's size, taking its charge as a point. VASP's energy of the relaxation that follows is added where an electron leaves, and subtracted where one arrives. A level that takes several electrons at once is the mean of its steps. These levels weren't converged in the cell's size or checked against measurements, and a d or f level can depend strongly on the functional from which G₀W₀ starts.", "host's_gap_eV": 3.29, "levels": {"(+3/+2)": {"r²SCAN+rVV10's_level_as_percent_of_HSE06's_gap": 1, "G₀W₀'s_level_above_its_valence_band_eV": 0.39, "as_percent_of_its_gap": 12, "steps": [{"from_charge": 3, "to_charge": 2, "G₀W₀'s_level_with_the_atoms_held_eV": 1.62, "r²SCAN+rVV10's_relaxation_energy_eV": 1.27, "change_in_a_larger_supercell_eV": 0.04}]}, "(+2/+1)": {"r²SCAN+rVV10's_level_as_percent_of_HSE06's_gap": 7, "G₀W₀'s_level_above_its_valence_band_eV": 0.3, "as_percent_of_its_gap": 9, "steps": [{"from_charge": 1, "to_charge": 2, "G₀W₀'s_level_with_the_atoms_held_eV": -0.14, "r²SCAN+rVV10's_relaxation_energy_eV": 0.49, "change_in_a_larger_supercell_eV": -0.06}]}, "(+1/0)": {"r²SCAN+rVV10's_level_as_percent_of_HSE06's_gap": 13, "G₀W₀'s_level_above_its_valence_band_eV": 0.8, "as_percent_of_its_gap": 24, "steps": [{"from_charge": 1, "to_charge": 0, "G₀W₀'s_level_with_the_atoms_held_eV": 2.64, "r²SCAN+rVV10's_relaxation_energy_eV": 1.82, "change_in_a_larger_supercell_eV": -0.02}]}, "(0/−1)": {"r²SCAN+rVV10's_level_as_percent_of_HSE06's_gap": 36, "G₀W₀'s_level_above_its_valence_band_eV": 1.25, "as_percent_of_its_gap": 38, "steps": [{"from_charge": -1, "to_charge": 0, "G₀W₀'s_level_with_the_atoms_held_eV": 0.92, "r²SCAN+rVV10's_relaxation_energy_eV": 0.34, "change_in_a_larger_supercell_eV": -0.01}]}}}}, "HSE06": {"method": {"name": "HSE06 supercell at one k-point, with the atoms relaxed from where r²SCAN+rVV10 left them after a search in PBEsol, and corrected for its size, with r²SCAN+rVV10's changes of energy in a larger supercell of 96 atoms", "program": "Our DFT code, after the semilocal runs in VASP 6.6.1, with our own scripts for the search, the relaxations and the size correction", "known_error": "As it's run here, 22 levels of single acceptors were 0.12 eV from measured ones on average, or 29% of their mean depth. It gave no value for 2 more, which may be the harder ones. The tests of the method as it's run here weren't blind: the calculation, and our rules for which values count, were refined after results on those cases had been seen, though nothing was fitted to them."}, "values": {"host_band_gap_eV": 2.75, "stable_charges": [3, 2, 1, 0, -1], "transition_levels": [{"charges": "+3/+2", "above_valence_band_eV": 0.13, "below_conduction_band_eV": 2.62}, {"charges": "+2/+1", "above_valence_band_eV": 0.18, "below_conduction_band_eV": 2.57}, {"charges": "+1/0", "above_valence_band_eV": 0.56, "below_conduction_band_eV": 2.19}, {"charges": "0/-1", "above_valence_band_eV": 0.92, "below_conduction_band_eV": 1.83}], "capture_of_a_carrier": {"charge_before": 0, "captures": "electron", "zero_phonon_line_eV": 1.83, "relaxation_energy_eV": 0.43, "mean_phonon_energy_meV": 25, "huang_rhys_factor": 17.4, "classical_barrier_to_nonradiative_capture_eV": 1.15, "emission_peak_if_radiative_eV": 1.41, "emission_width_at_300_K_eV": 0.36}}}, "DD-RSH-CAM": {"method": {"name": "DD-RSH-CAM supercell at one k-point, with the atoms relaxed from where r²SCAN+rVV10 left them after a search in PBEsol, and corrected for its size, with r²SCAN+rVV10's changes of energy in a larger supercell of 96 atoms", "program": "Our DFT code, after the semilocal runs in VASP 6.6.1, with our own scripts for the search, the relaxations and the size correction", "known_error": "As it's run here, 20 levels of single acceptors were 0.53 eV from measured ones on average, or 122% of their mean depth, and mostly too deep. We count that as a miss. It gave no value for 4 more, which may be the harder ones. The tests of the method as it's run here weren't blind: the calculation, and our rules for which values count, were refined after results on those cases had been seen, though nothing was fitted to them."}, "values": {"host_band_gap_eV": 3.36, "stable_charges": [3, 2, 1, 0, -1], "transition_levels": [{"charges": "+3/+2", "above_valence_band_eV": 0.41, "below_conduction_band_eV": 2.95}, {"charges": "+2/+1", "above_valence_band_eV": 0.46, "below_conduction_band_eV": 2.89}, {"charges": "+1/0", "above_valence_band_eV": 0.85, "below_conduction_band_eV": 2.5}, {"charges": "0/-1", "above_valence_band_eV": 1.22, "below_conduction_band_eV": 2.13}], "capture_of_a_carrier": {"charge_before": 0, "captures": "electron", "zero_phonon_line_eV": 2.13, "relaxation_energy_eV": 0.45, "mean_phonon_energy_meV": 25, "huang_rhys_factor": 18.3, "classical_barrier_to_nonradiative_capture_eV": 1.57, "emission_peak_if_radiative_eV": 1.68, "emission_width_at_300_K_eV": 0.37}}}}, "agreement": "The functionals r²SCAN+rVV10, HSE06 and DD-RSH-CAM agree that this defect can turn positive (a donor level) or negative (an acceptor level), and that it is stable at a charge of +3, +2, +1, 0 and −1. A level counts here however deep it is, and needn't dope the crystal. Of the levels that can be compared, (+3/+2) differs most: r²SCAN+rVV10, HSE06 and DD-RSH-CAM put it 0%, 5% and 12% of the way up their gaps, and differ by 12% of the gap. These results aren't independent: the hybrids start from r²SCAN+rVV10's structures and spins, or from each other's, and try no other charge, and r²SCAN+rVV10 takes HSE06's band edges.", "formation_energy_from_the_elements_in_mid_gap": {"about": "The guest comes from its element at 0 K, and any atom that it replaces returns to its own, so no compound limits their chemical potentials. The Fermi level is in the middle of HSE06's gap, and each method has its own lowest charge there. The elements have r²SCAN's structures and magnetic orders in each method, but for weak moments and moves worth under 0.05 eV, and any change that r²SCAN found in a larger supercell is added in each. Unless it's noted otherwise, the r²SCAN and rev-vdW-DF2 values are VASP's, shifted by our DFT code's difference from it on single points in r²SCAN. The HSE06 value comes from the same code and supercells as its levels, with no dispersion forces. The rev-vdW-DF2 value comes from single points in VASP on r²SCAN's structures and spins, at each charge within 0.5 eV of the lowest in r²SCAN. HSE06's and rev-vdW-DF2's formation energies haven't been checked against measurements.", "r²SCAN+rVV10": {"program": "VASP, shifted towards our DFT code", "charge": -1, "energy_eV": 2.03}, "HSE06": {"program": "our DFT code", "charge": -1, "energy_eV": 2.02, "by_charge_with_fermi_level_at_valence_band_top_eV": {"+3": 1.61, "+2": 1.74, "+1": 1.92, "0": 2.48, "−1": 3.4}}, "rev-vdW-DF2": {"program": "VASP, shifted towards our DFT code", "charge": -1, "energy_eV": 1.86}, "agreement": {"on_the_sign": "they agree", "spread_eV": 0.17, "spread_as_percent_of_the_mean_size": 9}}, "explaining_quantities": {"about": "These are for the first supercell, and the charges that came out stable, except those whose energy is only an estimate. Each functional relaxes from the last one's structure, and stops once it's predicted to gain under 8 meV more (16 in r²SCAN, after its first step), so distances may be a few hundredths of an Å off its own minimum, or still the last one's. One k-point can split bonds that should be equal, by as much as 6% for a soft centre in a narrow gap, and so a splitting of that size doesn't show a real distortion. A guest's move off its site may be false too. Orbitals are Kohn–Sham ones at the supercell's one k-point, which misses the band edges, and count from that functional's own valence-band top with no correction for the cell's charge, so they aren't transition levels. The nearest atoms needn't all be bonded.", "host_band_edges_on_r²SCAN+rVV10's_structure_with_the_mean_potentials_aligned": {"r²SCAN+rVV10": {"valence_band_top_eV": 0.0, "conduction_band_bottom_eV": 2.4}, "HSE06": {"valence_band_top_eV": -0.29, "conduction_band_bottom_eV": 2.46}}, "host_static_permittivity_in_r²SCAN_principal_values": [7.9, 7.9, 7.9], "r²SCAN+rVV10": {"moments_and_shares": "within VASP's atomic spheres", "nearest_atoms_of_the_replaced_atom_Å": {"Mg": [2.78, 2.79, 2.79], "Cd": [2.83]}, "by_charge": {"+3": {"nearest_atoms_Å": {"Te": [2.9, 2.92], "Mg": [2.98, 3.0, 3.58]}, "guest_off_its_site_Å": 1.57, "largest_move_of_a_host_atom_Å": 0.89, "the_cell's_moment_μB": 0, "highest_filled_orbital": {"eV": 0.08, "percent_on_the_guest": 43}, "lowest_empty_orbital": {"eV": 1.53, "percent_on_the_guest": 42}}, "+2": {"nearest_atoms_Å": {"Mg": [2.87, 2.9, 3.01], "Te": [2.9]}, "guest_off_its_site_Å": 1.08, "largest_move_of_a_host_atom_Å": 0.71, "the_cell's_moment_μB": 1, "moment_on_the_guest_μB": 0.27, "highest_filled_orbital": {"eV": 0.07, "percent_on_the_guest": 38}, "lowest_empty_orbital": {"eV": 0.71, "percent_on_the_guest": 54}}, "+1": {"is_settled": false, "nearest_atoms_Å": {"Mg": [2.76, 2.8, 2.8], "Te": [2.97]}, "guest_off_its_site_Å": 0.67, "largest_move_of_a_host_atom_Å": 0.91, "the_cell's_moment_μB": 0, "highest_filled_orbital": {"eV": 0.15, "percent_on_the_guest": 45}, "lowest_empty_orbital": {"eV": 1.87, "percent_on_the_guest": 36}}, "0": {"no_atom_moved_in_this_functional": true, "nearest_atoms_Å": {"Cd": [2.79], "Mg": [2.8, 2.81, 2.82]}, "guest_off_its_site_Å": 0.06, "largest_move_of_a_host_atom_Å": 0.22, "the_cell's_moment_μB": 1, "moment_on_the_guest_μB": 0.26, "highest_filled_orbital": {"eV": 0.08, "percent_on_the_guest": 35}, "lowest_empty_orbital": {"eV": 0.67, "percent_on_the_guest": 50}}, "-1": {"no_atom_moved_in_this_functional": true, "nearest_atoms_Å": {"Mg": [2.71, 2.71, 2.71], "Cd": [2.72]}, "guest_off_its_site_Å": 0.07, "largest_move_of_a_host_atom_Å": 0.18, "the_cell's_moment_μB": 0, "highest_filled_orbital": {"eV": 0.49, "percent_on_the_guest": 49}, "lowest_empty_orbital": {"eV": 3.22, "percent_on_the_guest": 1}}}}, "HSE06": {"moments_and_shares": "Hirshfeld's and Voronoi's, in our DFT code", "nearest_atoms_of_the_replaced_atom_Å": {"Mg": [2.78, 2.79, 2.79], "Cd": [2.83]}, "by_charge": {"+3": {"nearest_atoms_Å": {"Te": [2.84, 2.87], "Mg": [2.96, 3.0]}, "guest_off_its_site_Å": 1.59, "largest_move_of_a_host_atom_Å": 0.89, "the_cell's_moment_μB": 0, "highest_filled_orbital": {"eV": 0.11, "percent_on_the_guest": 41}, "lowest_empty_orbital": {"eV": 2.18, "percent_on_the_guest": 36}}, "+2": {"nearest_atoms_Å": {"Te": [2.83], "Mg": [2.87, 2.9, 3.06]}, "guest_off_its_site_Å": 1.11, "largest_move_of_a_host_atom_Å": 0.76, "the_cell's_moment_μB": 1, "moment_on_the_guest_μB": 0.59, "highest_filled_orbital": {"eV": 0.11, "percent_on_the_guest": 36}, "lowest_empty_orbital": {"eV": 1.21, "percent_on_the_guest": 51}}, "+1": {"nearest_atoms_Å": {"Mg": [2.76, 2.79, 2.79], "Te": [2.88]}, "guest_off_its_site_Å": 0.73, "largest_move_of_a_host_atom_Å": 0.96, "the_cell's_moment_μB": 0, "highest_filled_orbital": {"eV": 0.17, "percent_on_the_guest": 40}, "lowest_empty_orbital": {"eV": 2.57, "percent_on_the_guest": 27}}, "0": {"nearest_atoms_Å": {"Mg": [2.8, 2.82, 2.84], "Cd": [2.81]}, "guest_off_its_site_Å": 0.06, "largest_move_of_a_host_atom_Å": 0.21, "the_cell's_moment_μB": 1, "moment_on_the_guest_μB": 0.57, "highest_filled_orbital": {"eV": 0.12, "percent_on_the_guest": 35}, "lowest_empty_orbital": {"eV": 1.13, "percent_on_the_guest": 48}}, "-1": {"no_atom_moved_in_this_functional": true, "nearest_atoms_Å": {"Mg": [2.71, 2.71, 2.71], "Cd": [2.72]}, "guest_off_its_site_Å": 0.07, "largest_move_of_a_host_atom_Å": 0.18, "the_cell's_moment_μB": 0, "highest_filled_orbital": {"eV": 0.48, "percent_on_the_guest": 41}, "lowest_empty_orbital": {"eV": 3.67, "percent_on_the_guest": 1}}}}, "DD-RSH-CAM": {"moments_and_shares": "Hirshfeld's and Voronoi's, in our DFT code", "nearest_atoms_of_the_replaced_atom_Å": {"Mg": [2.78, 2.78, 2.78], "Cd": [2.84]}, "by_charge": {"+3": {"nearest_atoms_Å": {"Te": [2.83, 2.86], "Mg": [2.97, 3.01]}, "guest_off_its_site_Å": 1.58, "largest_move_of_a_host_atom_Å": 0.89, "the_cell's_moment_μB": 0, "highest_filled_orbital": {"eV": 0.14, "percent_on_the_guest": 42}, "lowest_empty_orbital": {"eV": 2.72, "percent_on_the_guest": 36}}, "+2": {"nearest_atoms_Å": {"Te": [2.83], "Mg": [2.88, 2.91, 3.07]}, "guest_off_its_site_Å": 1.1, "largest_move_of_a_host_atom_Å": 0.76, "the_cell's_moment_μB": 1, "moment_on_the_guest_μB": 0.61, "highest_filled_orbital": {"eV": 0.14, "percent_on_the_guest": 37}, "lowest_empty_orbital": {"eV": 1.75, "percent_on_the_guest": 51}}, "+1": {"nearest_atoms_Å": {"Mg": [2.76, 2.8, 2.8], "Te": [2.87]}, "guest_off_its_site_Å": 0.73, "largest_move_of_a_host_atom_Å": 0.96, "the_cell's_moment_μB": 0, "highest_filled_orbital": {"eV": 0.19, "percent_on_the_guest": 40}, "lowest_empty_orbital": {"eV": 3.1, "percent_on_the_guest": 27}}, "0": {"nearest_atoms_Å": {"Mg": [2.81, 2.82, 2.85], "Cd": [2.83]}, "guest_off_its_site_Å": 0.07, "largest_move_of_a_host_atom_Å": 0.21, "the_cell's_moment_μB": 1, "moment_on_the_guest_μB": 0.59, "highest_filled_orbital": {"eV": 0.17, "percent_on_the_guest": 37}, "lowest_empty_orbital": {"eV": 1.67, "percent_on_the_guest": 48}}, "-1": {"no_atom_moved_in_this_functional": true, "nearest_atoms_Å": {"Mg": [2.71, 2.71, 2.71], "Cd": [2.73]}, "guest_off_its_site_Å": 0.07, "largest_move_of_a_host_atom_Å": 0.18, "the_cell's_moment_μB": 0, "highest_filled_orbital": {"eV": 0.53, "percent_on_the_guest": 39}, "lowest_empty_orbital": {"eV": 4.31, "percent_on_the_guest": 1}}}}}, "structure": {"host": {"relaxed_in": "r²SCAN+rVV10", "relaxed_by": "our DFT code", "cell": {"a": 6.458}, "sites": [["Mg", "3c", 0, 0.5, 0.5], ["Cd", "1a", 0, 0, 0], ["Te", "4e", 0.2529, 0.2529, 0.2529]], "starting_structure": "an ordered model of a disordered alloy, made by putting other elements into a structure from the Materials Project or the Crystallography Open Database and relaxing it with the learned potential PET-OMat"}, "defect_in_r²SCAN+rVV10": {"supercell_vectors_Å": [[6.458, -6.458, 6.458], [6.458, -6.458, -6.458], [6.458, 12.917, 0.0]], "the_16_nearest_atoms_from_the_guest_by_charge_Å": {"+3": [["Te", 2.33, 1.57, -0.7], ["Te", -0.44, 1.72, 2.33], ["Mg", 1.13, -2.56, 1.01], ["Mg", -2.74, 0.84, 0.91], ["Mg", 1.43, 0.79, -3.18], ["Mg", 1.08, 3.64, 0.87], ["Te", 2.91, -1.22, 2.59], ["Mg", 1.2, 0.26, 4.15], ["Mg", 4.4, 0.27, 0.84], ["Cd", -2.04, 3.54, -2.26], ["Te", -4.09, 2.14, -0.97], ["Te", -3.92, -1.13, 2.36], ["Te", -0.67, 2.06, -4.21], ["Te", -0.63, -4.31, 2.24], ["Te", 2.41, -4.33, -0.78], ["Cd", -2.69, -3.12, -2.89]], "+2": [["Mg", 1.17, -2.3, 1.26], ["Mg", -2.38, 1.13, 1.2], ["Te", 2.09, 2.0, -0.24], ["Mg", 1.03, 1.03, -2.64], ["Te", -0.67, 2.51, 2.9], ["Te", 2.66, -0.74, 2.96], ["Mg", 0.88, 4.11, 1.28], ["Mg", 4.21, 0.75, 1.25], ["Cd", -2.69, -2.68, -2.53], ["Mg", 0.97, 0.88, 4.45], ["Te", 2.59, -0.81, -3.84], ["Te", 2.48, -3.97, -0.48], ["Te", -0.77, 2.59, -3.87], ["Te", -4.02, 2.47, -0.51], ["Te", -0.65, -3.9, 2.63], ["Te", -3.9, -0.67, 2.67]], "+1, not settled": [["Mg", -2.38, 0.97, 0.99], ["Mg", 1.43, -2.02, 1.3], ["Mg", 1.5, 1.25, -2.0], ["Te", 0.0, 2.09, 2.12], ["Cd", -2.17, -2.28, -2.27], ["Te", 3.28, 2.75, -0.5], ["Te", 3.26, -0.56, 2.77], ["Mg", 1.51, 0.98, 4.24], ["Mg", 1.54, 4.21, 1.05], ["Te", -0.09, 2.71, -3.73], ["Te", -0.26, -3.72, 2.72], ["Te", -3.62, 2.85, -0.52], ["Te", -3.65, -0.52, 2.86], ["Te", 2.95, -3.71, -0.38], ["Te", 2.96, -0.43, -3.75], ["Cd", 4.3, -1.76, -1.76]], "0": [["Cd", -1.65, -1.75, -1.41], ["Mg", -1.73, 1.61, 1.5], ["Mg", 1.71, 1.62, -1.52], ["Mg", 1.64, -1.77, 1.46], ["Te", -0.02, 3.1, 3.16], ["Te", 3.15, -0.09, 3.13], ["Te", 0.03, 3.12, -3.21], ["Te", -3.22, -0.09, -3.17], ["Te", 3.19, -0.05, -3.21], ["Te", -3.26, -0.05, 3.15], ["Te", 0.0, -3.31, 3.14], ["Te", 3.27, 3.23, 0.07], ["Te", -0.03, -3.31, -3.19], ["Te", -3.39, 3.22, -0.01], ["Te", 3.29, -3.41, -0.01], ["Te", -3.36, -3.42, 0.05]], "-1": [["Mg", 1.51, 1.51, -1.66], ["Mg", -1.65, 1.52, 1.52], ["Mg", 1.51, -1.65, 1.53], ["Cd", -1.56, -1.58, -1.58], ["Te", 3.15, 3.16, -0.07], ["Te", 3.16, -0.06, 3.16], ["Te", -0.05, 3.17, 3.16], ["Te", 3.16, -3.32, -0.02], ["Te", -3.33, 3.15, -0.03], ["Te", -3.33, -0.02, 3.16], ["Te", 3.16, -0.03, -3.33], ["Te", -0.03, 3.16, -3.34], ["Te", -0.03, -3.35, 3.17], ["Te", -3.31, -0.08, -3.32], ["Te", -3.32, -3.31, -0.08], ["Te", -0.07, -3.32, -3.32]]}}}, "notes": {"on all the methods": ["Charges from +5 to −1 were calculated, in a supercell of 48 atoms whose images lie 11.2 Å apart. There, at one mean-value k-point, away from Γ, VASP relaxed 94 defect structures with PBEsol, and then, with r²SCAN+rVV10, the best at each charge that the defect held. A relaxation stops, often at its first step in the second functional, once it is predicted to gain under 4 meV more in the first or 8 meV in the second (16 after its first step), and that gain is counted. One that runs out of steps may have up to 50 meV left. The size correction (after Kumagai and Oba) uses a static permittivity of 7.9. Of the structures in PBEsol, 44 began from random distortions, at charges of +3, +2, +1, 0 and −1. Where PBEsol left other forms near the best there, the lowest few were relaxed in r²SCAN+rVV10 too. Last, 14 in PBEsol began from the best structure of a nearby charge. That stage found no clearly lower state that is counted. Since the first supercell's size can decide between close structures, three more of them, at a charge of +3, were relaxed in r²SCAN+rVV10 in a larger one too. No clearly lower state came of that.", "Only the nearest neighbours are listed, so longer bonds may be left out.", "Every value leaves out spin–orbit coupling, which in r²SCAN+rVV10 narrows the host's gap by 0.26 eV (11%).", "The host was relaxed with its symmetry kept. On a coarser k-mesh that both codes took, VASP's gap with the supercell's PAW files differs from our DFT code's in HSE06 by −0.081 eV (−3.0%), and in DD-RSH-CAM by −0.085 eV (−2.5%). The conduction-band bottom is set by our DFT code's gap, so depths below it from VASP's cells would change by as much against VASP's own.", "DD-RSH-CAM's share of exact exchange comes from the electronic permittivity in r²SCAN, and wasn't made self-consistent. Fitted to the screening in the random-phase approximation on r²SCAN's bands, its inverse range is 1.11 Å⁻¹.", "The search can still miss a lower structure. In 91 settled defects of a random sample, twelve further random starting structures at each charge that they held lowered the least energy at some Fermi level by over 0.1 eV in 11, in r²SCAN's first supercell. The median of those falls was 0.4 eV (17% of the gap), and the largest 1.9 eV. Counting unstable charges too, 27 of 424 states fell by over 0.1 eV. This record's values include no such further random structures.", "To scale any error here, 0.1 eV is 3.6% of this crystal's gap in HSE06. The tests and other runs of ours that the methods' notes cite mostly used earlier builds of the programs."], "on r²SCAN+rVV10": ["Aligned by the mean electrostatic potential, HSE06's valence-band top lies 0.29 eV below r²SCAN+rVV10's, and its conduction-band bottom 0.06 eV above r²SCAN+rVV10's, whose gap is 2.40 eV with the supercell's settings. Unless it is said below, a deep level stays put while those edges move, so its depth changes by that edge's shift.", "With r²SCAN+rVV10, VASP also relaxed the states that are stable or nearly so in a larger supercell, of 96 atoms whose images lie 15.8 Å apart, and corrected them likewise. That changed their energies by +0.04 eV at +3, +0.08 eV at +2, +0.02 eV at +1, +0.01 eV at 0 and 0.00 eV at −1. The results include those changes, while the structures and the relaxation that follows a capture are the first cell's. Any other charge takes the change of the nearest one that was repeated. Counting from the valence-band top, the first cell alone gave (+2/+1) at 0.26 eV; (+1/0) at 0.38 eV; (0/−1) at 1.00 eV.", "At a charge of −1, it has 3 Mg at 2.71 Å and 1 Cd at 2.72 Å, where Te had 3 Mg at 2.79 Å and 1 Cd at 2.83 Å. At a charge of 0, with one unpaired electron and 56% of the atoms' spin on one Sb, it has 1 Cd at 2.79 Å and 3 Mg at 2.80 to 2.82 Å, where Te had 3 Mg at 2.79 Å and 1 Cd at 2.83 Å. At a charge of +1, it has 3 Mg at 2.76 to 2.80 Å and 1 Te at 2.97 Å, where Te had 3 Mg at 2.79 Å and 1 Cd at 2.83 Å (of which 1 Cd is now 3.88 Å away), and lies 0.7 Å off the site, and one Te atom has moved 0.9 Å towards the defect's site. At a charge of +2, with one unpaired electron and 60% of the atoms' spin on one Sb, it has 3 Mg at 2.87 to 3.01 Å and 1 Te at 2.90 Å, where Te had 3 Mg at 2.79 Å and 1 Cd at 2.83 Å (of which 1 Cd is now 4.56 Å away), and lies 1.1 Å off the site, and one Te atom has moved 0.7 Å towards the defect's site. At a charge of +3, it has 2 Te at 2.90 to 2.92 Å and 2 Mg at 2.98 to 3.00 Å, where Te had 3 Mg at 2.79 Å and 1 Cd at 2.83 Å (of which 1 Mg is now 3.58 Å away and 1 Cd is now 5.03 Å away), and lies 1.6 Å off the site, and one Mg atom has moved 0.9 Å away from the defect's site.", "These energies put the crystal 1 meV per atom above its competing phases of other formulas, which is within the functional's error, so it is taken as level with them, which narrows the chemical potentials' range or fixes them.", "At a charge of 0 the defect can capture an electron from the conduction-band bottom, which frees 1.76 eV. The atoms then move, by 5.6 amu^½ Å in mass-weighted distance, and give 0.37 eV to phonons, so the emission peaks at 1.39 eV. Of that relaxation, 0.09 eV is the correction for the cell's size, mostly for the ions' polarisation beyond it. The motion and its forces are only those within the cell. By the forces that set off that motion, the phonons' mean energy is 24 meV, and so the Huang–Rhys factor is 16. That makes the band 0.22 eV wide at half its height in the cold, and 0.34 eV at 300 K. The two states' parabolas cross 1.3 eV up, which is the classical barrier to capture without light. Any error in HSE06's gap passes into these energies. Stiff modes rule the phonons' mean energy, so the Huang–Rhys factor is a lower bound. In our tests of an earlier version of this method in GaN, emission peaks were 0.15 to 0.9 eV too low, or 4 to 26% of its gap.", "The spin isn't settled, since in the first supercell, with two unpaired electrons the charge of +1 lies only about 0.02 eV higher than with none. That near the valence-band top, and at so high a charge, (+3/+2) and (+2/+1) may not lie in the gap at all, given the error of the correction for the cell's size.", "With the Fermi level less than 0.22 eV below the conduction-band bottom its energy is below zero, so it would form until it had pushed the Fermi level back.", "At a charge of +5 and +4, where it isn't stable, the last carriers may be the band's own, which only so small a cell holds near the defect. The size correction reaches 4.1 eV in the first supercell, so the energy at a charge of +5 and +4 is less sure. The level (+3/+2) lies inside r²SCAN's own valence band, and would leave the gap if it moved with that edge to HSE06's. The level (+2/+1) lies inside r²SCAN's own valence band, and would leave the gap if it moved with that edge to HSE06's. The charges +2 and +1 are stable by 0.09 eV at most, which is within this method's error, so they may not all be stable. HSE06 often makes so wide a gap too narrow, by a few tenths of an eV or, in the widest, by over 2 eV, so levels may lie further from one edge or both than is given, and one just inside the true gap may be missed. The edges' error also passes into the formation energies of charged states, and of those with a shallow or localised carrier.", "The chemical potentials rest on energies at 0 K in r²SCAN+rVV10, by our DFT code, of the elements, the host and any competing phases, each relaxed within its symmetry and searched for lower magnetic states in small cells. Those phases were picked from lists of known and predicted crystals by earlier calculations and learned potentials' estimates, so one may have been missed. Unmeasured cells that seem to be only the host with a little of the guest weren't counted.", "The formation energy depends only on the difference between the two chemical potentials, and other pairs may give the same."], "on HSE06": ["Our DFT code then relaxed the perfect cell and eight of the defect's structures in HSE06, on the same lattice but without dispersion forces. The perfect cell's atoms hardly moved. The valence-band top and the gap of 2.75 eV are HSE06's by our DFT code for the crystal's own cell, whose atoms were relaxed likewise, but on a k-mesh and with its symmetry kept. That hardly changed the gap.", "At each structure's end our DFT code searched for a lower electronic state, with the net spin free. The atoms were held in that search, so it can miss a state that is lower only once they have moved. For the states that count it found none more than 0.03 eV lower.", "With r²SCAN+rVV10, VASP also relaxed the states that are stable or nearly so in a larger supercell, of 96 atoms whose images lie 15.8 Å apart, and corrected them likewise. That changed their energies by +0.04 eV at +3, +0.08 eV at +2, +0.02 eV at +1, +0.01 eV at 0 and 0.00 eV at −1. HSE06 wasn't run in that cell, and its energies at those charges are given the same changes. Any other charge takes the change of the nearest one that was repeated.", "As the Fermi level rises through the gap, the defect's charge goes from +3 to +2, then +1, then 0, then −1. (+3/+2) lies 0.13 eV above the valence-band top and 2.62 eV below the conduction-band bottom. (+2/+1) lies 0.18 eV above the valence-band top and 2.57 eV below the conduction-band bottom. (+1/0) lies 0.56 eV above the valence-band top and 2.19 eV below the conduction-band bottom. (0/−1) lies 0.92 eV above the valence-band top and 1.83 eV below the conduction-band bottom.", "Counting from the valence-band top, the study from r²SCAN+rVV10's energies, in the same gap, has (+3/+2) at 0.02 eV; (+2/+1) at 0.20 eV; (+1/0) at 0.36 eV; (0/−1) at 0.99 eV.", "At a charge of −1, it has 3 Mg at 2.71 Å and 1 Cd at 2.72 Å, where Te had 3 Mg at 2.79 Å and 1 Cd at 2.83 Å. At a charge of 0, with one unpaired electron and 57% of the atoms' spin on one Sb, it has 3 Mg at 2.80 to 2.84 Å and 1 Cd at 2.81 Å, where Te had 3 Mg at 2.79 Å and 1 Cd at 2.83 Å. At a charge of +1, it has 3 Mg at 2.76 to 2.79 Å and 1 Te at 2.88 Å, where Te had 3 Mg at 2.79 Å and 1 Cd at 2.83 Å (of which 1 Cd is now 3.96 Å away), and lies 0.7 Å off the site, and one Te atom has moved 1.0 Å towards the defect's site. At a charge of +2, with one unpaired electron and 60% of the atoms' spin on one Sb, it has 1 Te at 2.83 Å and 3 Mg at 2.87 to 3.06 Å, where Te had 3 Mg at 2.79 Å and 1 Cd at 2.83 Å (of which 1 Cd is now 4.59 Å away), and lies 1.1 Å off the site, and one Te atom has moved 0.8 Å towards the defect's site. At a charge of +3, it has 2 Te at 2.84 to 2.87 Å and 2 Mg at 2.96 to 3.00 Å, where Te had 3 Mg at 2.79 Å and 1 Cd at 2.83 Å (of which 1 Mg is now 3.62 Å away and 1 Cd is now 5.04 Å away), and lies 1.6 Å off the site, and one Mg atom has moved 0.9 Å away from the defect's site.", "The defect's own relaxation in HSE06 gained 0.02 eV at +5, 0.04 eV at +4, 0.03 eV at +3, 0.02 eV at +2, 0.01 eV at +1, 0.01 eV at 0 and 0.00 eV at −1.", "At a charge of 0 the defect can capture an electron from the conduction-band bottom, which frees 1.83 eV. The atoms then move, by 5.7 amu^½ Å in mass-weighted distance, and give 0.43 eV to phonons, so the emission peaks at 1.41 eV. Of that relaxation, 0.10 eV is the correction for the cell's size, mostly for the ions' polarisation beyond it. The motion and its forces are only those within the cell. By the forces that set off that motion, the phonons' mean energy is 25 meV, and so the Huang–Rhys factor is 17. That makes the band 0.24 eV wide at half its height in the cold, and 0.36 eV at 300 K. The two states' parabolas cross 1.2 eV up, which is the classical barrier to capture without light. Any error in HSE06's gap passes into these energies. Stiff modes rule the phonons' mean energy, so the Huang–Rhys factor is a lower bound. This hybrid's light, as it's calculated here, wasn't checked against measurement.", "That near the valence-band top, and at so high a charge, (+3/+2) and (+2/+1) may not lie in the gap at all, given the error of the correction for the cell's size.", "The charge +2 is stable by only 0.02 eV, which is within this method's error, so it may not be stable at all. HSE06 often makes so wide a gap too narrow, by a few tenths of an eV or, in the widest, by over 2 eV, so levels may lie further from one edge or both than is given, and one just inside the true gap may be missed."], "on DD-RSH-CAM": ["Our DFT code then relaxed the perfect cell and eight of the defect's structures in DD-RSH-CAM, on the same lattice but without dispersion forces. The perfect cell's atoms moved by up to 0.01 Å, which gained 0.00 eV, and the defect's structures were given the same moves beforehand. The valence-band top and the gap of 3.36 eV are DD-RSH-CAM's by our DFT code for the crystal's own cell, whose atoms were relaxed likewise, but on a k-mesh and with its symmetry kept. That narrowed the gap by 0.01 eV. DD-RSH-CAM's share of exact exchange falls from 100% at short range to 18% at long range, which is the inverse of the crystal's electronic permittivity, and is half way between at 0.4 Å.", "At each structure's end our DFT code searched for a lower electronic state, with the net spin free. The atoms were held in that search, so it can miss a state that is lower only once they have moved. For the states that count it found none more than 0.03 eV lower.", "With r²SCAN+rVV10, VASP also relaxed the states that are stable or nearly so in a larger supercell, of 96 atoms whose images lie 15.8 Å apart, and corrected them likewise. That changed their energies by +0.04 eV at +3, +0.08 eV at +2, +0.02 eV at +1, +0.01 eV at 0 and 0.00 eV at −1. DD-RSH-CAM wasn't run in that cell, and its energies at those charges are given the same changes. Any other charge takes the change of the nearest one that was repeated.", "As the Fermi level rises through the gap, the defect's charge goes from +3 to +2, then +1, then 0, then −1. (+3/+2) lies 0.41 eV above the valence-band top and 2.95 eV below the conduction-band bottom. (+2/+1) lies 0.46 eV above the valence-band top and 2.89 eV below the conduction-band bottom. (+1/0) lies 0.85 eV above the valence-band top and 2.50 eV below the conduction-band bottom. (0/−1) lies 1.22 eV above the valence-band top and 2.13 eV below the conduction-band bottom.", "Counting from the valence-band top, the study from r²SCAN+rVV10's energies, in HSE06's gap of 2.8 eV, has (+3/+2) at 0.02 eV; (+2/+1) at 0.20 eV; (+1/0) at 0.36 eV; (0/−1) at 0.99 eV. That puts (+3/+2) 2.74 eV, (+2/+1) 2.55 eV, (+1/0) 2.39 eV and (0/−1) 1.76 eV below HSE06's conduction-band bottom.", "At a charge of −1, it has 3 Mg at 2.71 Å and 1 Cd at 2.73 Å, where Te had 3 Mg at 2.78 Å and 1 Cd at 2.84 Å. At a charge of 0, with one unpaired electron and 59% of the atoms' spin on one Sb, it has 3 Mg at 2.81 to 2.85 Å and 1 Cd at 2.83 Å, where Te had 3 Mg at 2.78 Å and 1 Cd at 2.84 Å. At a charge of +1, it has 3 Mg at 2.76 to 2.80 Å and 1 Te at 2.87 Å, where Te had 3 Mg at 2.78 Å and 1 Cd at 2.84 Å (of which 1 Cd is now 3.95 Å away), and lies 0.7 Å off the site, and one Te atom has moved 1.0 Å towards the defect's site. At a charge of +2, with one unpaired electron and 61% of the atoms' spin on one Sb, it has 1 Te at 2.83 Å and 3 Mg at 2.88 to 3.07 Å, where Te had 3 Mg at 2.78 Å and 1 Cd at 2.84 Å (of which 1 Cd is now 4.59 Å away), and lies 1.1 Å off the site, and one Te atom has moved 0.8 Å towards the defect's site. At a charge of +3, it has 2 Te at 2.83 to 2.86 Å and 2 Mg at 2.97 to 3.01 Å, where Te had 3 Mg at 2.78 Å and 1 Cd at 2.84 Å (of which 1 Mg is now 3.63 Å away and 1 Cd is now 5.04 Å away), and lies 1.6 Å off the site, and one Mg atom has moved 0.9 Å away from the defect's site.", "At a charge of +5 it can rearrange, but the best such structure that was found misses being stable by 0.28 eV where it comes nearest: it has 3 Te at 2.81 Å, where Te had 3 Mg at 2.78 Å and 1 Cd at 2.84 Å (of which 3 Mg are now 3.71 to 3.85 Å away and 1 Cd is now 5.57 Å away), and lies 2.2 Å off the site, and 3 Mg atoms have moved 0.9 to 1.1 Å away from the defect's site.", "The defect's own relaxation in DD-RSH-CAM gained 0.02 eV at +5, 0.03 eV at +4, 0.03 eV at +3, 0.02 eV at +2, 0.01 eV at +1, 0.01 eV at 0 and 0.00 eV at −1.", "At a charge of 0 the defect can capture an electron from the conduction-band bottom, which frees 2.13 eV. The atoms then move, by 5.7 amu^½ Å in mass-weighted distance, and give 0.45 eV to phonons, so the emission peaks at 1.68 eV. Of that relaxation, 0.10 eV is the correction for the cell's size, mostly for the ions' polarisation beyond it. The motion and its forces are only those within the cell. By the forces that set off that motion, the phonons' mean energy is 25 meV, and so the Huang–Rhys factor is 18. That makes the band 0.25 eV wide at half its height in the cold, and 0.37 eV at 300 K. The two states' parabolas cross 1.6 eV up, which is the classical barrier to capture without light. Any error in DD-RSH-CAM's gap passes into these energies. Stiff modes rule the phonons' mean energy, so the Huang–Rhys factor is a lower bound. This hybrid's light, as it's calculated here, wasn't checked against measurement.", "The charge +2 is stable by only 0.03 eV, which is within this method's error, so it may not be stable at all."]}, "run_times": ["HSE06 single point, with a search for lower states, in our DFT code, 2 runs (48 atoms): 160 to 168 s each on 8 vCPUs (AMD EPYC, Intel Xeon).", "HSE06 relaxation, with a search for lower states, in our DFT code, 9 runs (48 atoms): 78 to 960 s each on 8 vCPUs (AMD EPYC, Intel Xeon).", "HSE06 band edges of the host in our DFT code (8 atoms): 6 s on 16 vCPUs (AMD EPYC).", "HSE06 relaxation of the host's own cell in our DFT code (8 atoms): 12 s on 8 vCPUs (Intel Xeon).", "HSE06 band edges of the host in our DFT code (8 atoms): 13 s on 8 vCPUs (Intel Xeon).", "DD-RSH-CAM single point, with a search for lower states, in our DFT code, 2 runs (48 atoms): 100 to 216 s each on 8 vCPUs (AMD EPYC).", "DD-RSH-CAM relaxation, with a search for lower states, in our DFT code, 9 runs (48 atoms): 153 to 1,014 s each on 8 vCPUs (AMD EPYC, Intel Xeon).", "DD-RSH-CAM band edges of the host in our DFT code (8 atoms): 9 s on 16 vCPUs (AMD EPYC).", "DD-RSH-CAM relaxation of the host's own cell in our DFT code (8 atoms): 51 s on 8 vCPUs (Intel Xeon).", "DD-RSH-CAM band edges of the host in our DFT code (8 atoms): 52 s on 8 vCPUs (Intel Xeon).", "HSE06 single point of a reference in our DFT code, 2 runs (2 to 3 atoms): 18 to 22 s each on 8 vCPUs (AMD EPYC).", "r²SCAN+rVV10 single point, with a search for lower states, in our DFT code, 6 runs (48 atoms): 82 to 196 s each on 8 vCPUs (Intel Xeon).", "r²SCAN+rVV10 single point of a reference in our DFT code, 2 runs (2 to 3 atoms): 12 to 18 s each on 8 vCPUs (AMD EPYC, Intel Xeon).", "G₀W₀ of the host in our DFT code (8 atoms): 9 s on 16 vCPUs (AMD EPYC).", "G₀W₀ of a doped supercell in our DFT code, 3 runs (48 atoms): 90 to 264 s each on 16 vCPUs (AMD EPYC, Intel Xeon)."]}